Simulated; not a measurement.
{"fragment": "CH3C(C)O", "formula": "C3H3O", "face": "RuAl(100)", "about": "Part of a network of reactions for the thermal atomic layer deposition of RuAl on itself. The slab was cut from the crystal at rev-vdW-DF2's lattice (a = 2.993 Å), and is 8.8 Å thick, with its lowest 57% of atoms held and Al outermost. In rev-vdW-DF2 it had the lowest surface energy of 8 endings of 5 low-index faces that aren't polar, each in its smallest cell, at chemical potentials midway between those of the film's equilibria with its two neighbouring solids. In rev-vdW-DF2's tests of this slab with Cl, CO and an adatom, a finer k-mesh than the energies' moved an energy of adsorption by up to 0.02 eV (0.9%), a wider cell (where the site was the same) by 0.02 eV (0.9%), and more held layers by 0.02 eV (1.2%), where the percentages are of those energies' mean size.", "method": "Plane-wave PAW DFT. rev-vdW-DF2 made the structures and vibrations, from starts that learned potentials proposed, and r²SCAN+rVV10, optB88-vdW and RPBE are single points on those structures. optB88-vdW is close kin to rev-vdW-DF2, so their agreement shows little, and RPBE has no dispersion, so it binds large fragments too weakly. A star marks what is adsorbed. Each fragment is alone in its cell on a clean face, where a film that grows is crowded and rough. Energies are electronic, with no zero-point energy unless they say so. The slab is Al48Ru36, with its lowest 48 atoms held, in a cell of 1.07 nm² by 25 Å, with a dipole correction. Its k-mesh is 2×2 shifted for structures and 3×3 for energies, which are extrapolated from a Gaussian smearing of 0.2 eV. Each energy had a search for lower electronic states. rev-vdW-DF2's also tested for a magnet, and the other methods have spin only where it found one. Free molecules and solids were relaxed in rev-vdW-DF2 too, in cells and meshes of their own, and each method has one cutoff for them and the slab. Atoms count as bonded within 1.22 times the sum of their covalent radii plus 0.1 Å, and hollows of different stacking aren't told apart. Wavenumbers are with the slab held still, so by the reduced mass the stretch of a bond to one of its atoms is too low, by up to about half where that atom is much the lighter.", "search": "The learned potential PET-MAD relaxed 112 starts, which were made by docking it at random sites. It then tried 64 changes to the lowest. Another learned potential relaxed 144 more starts. DFT relaxed 2 of the proposed structures.", "known_errors": ["Against 9 binding energies of H, O and small molecules on Ru, Rh and Ir, derived from measurements, the mean absolute error was 0.33 eV (29% of the mean size) in rev-vdW-DF2, 0.49 (43%) in r²SCAN+rVV10, 0.33 (29%) in optB88-vdW and 0.29 (25%) in RPBE. In rev-vdW-DF2, all of them were too strong. RPBE's error is mostly that of NH₃ and two alkanes, which it binds too weakly or not at all. In rev-vdW-DF2, 7 differences between them of over 0.2 eV (0.61 on average) were 25% off, and 100% had the right sign. So rev-vdW-DF2 missed our pass mark (0.2 eV and 25%, with differences under 50% off and 85% right in sign). Trends between faces are barely tested. No measured case had a halogen, a precursor or a large ligand, or was on Mo or a compound.", "A random 75 early fragments were searched again, about three times as hard and from another seed. In rev-vdW-DF2 that found a state over 0.1 eV lower (3% of a mean formation energy) in 6 of them, by at most 0.8 eV. The larger ones among them had had about 50 to 65 starts on PET-MAD, where later ones have 112."], "formation_energy_eV": {"reaction": "3 CH4(g) + H2O(g) → CH3C(C)O* + 5.5 H2(g)", "rev-vdW-DF2": 2.34, "r²SCAN+rVV10": 2.82, "optB88-vdW": 2.21, "RPBE": 3.36, "range": "1.15 eV, 43% of their mean size (0.61 eV without RPBE)", "signs": "agree"}, "in_rev-vdW-DF2": {"bonded": "C to 3 Al and 1 Ru; O to 1 Al", "bonds_to_the_slab_Å": {"C1–Al(s)": [1.94, 2.29, 2.32], "C1–Ru(s)": [2.29], "O7–Al(s)": [1.83]}, "own_bonds_Å": {"C1–C2": 1.4, "C2–C3": 1.5, "C3–H4": 1.09, "C3–H5": 1.1, "C3–H6": 1.1, "C2–O7": 1.33}, "bader_charge_e": -2.12, "bader_charges_e": {"C1": -1.46, "C2": 0.59, "C3": 0.03, "H4": 0.01, "H5": 0.02, "H6": 0.02, "O7": -1.33}, "work_function_eV": {"clean": 3.36, "with_it": 3.56}, "d_band_centre_of_the_bonded_atoms_when_clean_eV": -1.24, "largest_move_of_a_slab_atom_Å": 0.14, "structure_Å": "C1 0.00 0.00 0.98; C2 -0.18 0.86 2.07; C3 -0.08 0.40 3.50; H4 0.15 -0.66 3.57; H5 0.69 0.99 4.02; H6 -1.04 0.60 4.02; O7 -0.45 2.15 1.92; Ru(s) -0.10 0.41 -1.27; Al(s) 0.33 -1.72 0.14; Al(s) 1.94 0.76 0.04; Al(s) -2.12 -0.05 0.04; Al(s) -0.52 2.53 0.13"}, "run_times": ["a search for a fragment's poses with the learned potential PET-MAD (91 atoms): 760 s on 16 vCPUs (AMD EPYC).", "relaxations with a learned potential, and not DFT (91 atoms): 22 s on one shared H100.", "rev-vdW-DF2 relaxation of a slab, 3 runs (84 to 91 atoms): 28 to 191 s each on 16 vCPUs (AMD EPYC, Intel Xeon).", "rev-vdW-DF2 single point on a slab, with a search for lower electronic states, 3 runs (84 to 91 atoms): 19 to 382 s each on 16 vCPUs (AMD EPYC).", "r²SCAN+rVV10 single point on a slab, with a search for lower electronic states, 2 runs (84 to 91 atoms): 89 to 180 s each on 16 vCPUs (AMD EPYC).", "optB88-vdW single point on a slab, with a search for lower electronic states, 2 runs (84 to 91 atoms): 42 to 55 s each on 16 vCPUs (AMD EPYC).", "RPBE single point on a slab, with a search for lower electronic states, 2 runs (84 to 91 atoms): 21 to 39 s each on 16 vCPUs (AMD EPYC).", "rev-vdW-DF2 force constants of an adsorbate by finite differences in the DFT code, 2 runs (91 atoms): 281 to 404 s each on 16 vCPUs (AMD EPYC)."]}